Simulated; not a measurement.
{"title": "Selective deposition: MoCl₅ [molybdenum pentachloride] on a layer of the inhibitor aniline on bare tetragonal W₂N(001), of the β-Mo₂N type", "layer": {"each_molecule_binds_by": "aniline → C₆H₆N* + ½ H₂", "molecules_in_the_full_cell": 4, "molecules_per_nm2": 2.7, "note": "The layer is taken as given here, whether or not it would form and last at a process's temperature."}, "notation": "A star marks what is bound to the surface, and an inhibitor's group is written as its formula in square brackets.", "series": [{"series": "Selective deposition: MoCl₅ [molybdenum pentachloride] on a layer of aniline on each surface", "what_changes": "the surface"}, {"series": "Selective deposition: each precursor on a layer of aniline on bare tetragonal W₂N(001), of the β-Mo₂N type", "what_changes": "the precursor"}, {"series": "Selective deposition: MoCl₅ [molybdenum pentachloride] on a layer of each inhibitor on bare tetragonal W₂N(001), of the β-Mo₂N type", "what_changes": "the inhibitor"}], "method": {"slab": "The slab was cut from the bulk crystal, with 4 atomic layers. The lowest 2 are held at the bulk's places. The best arrangements from annealing with the learned potential PET-MAD-S were at most 0.01 eV lower in DFT. Learned potentials proposed the layer's packing. For this record DFT relaxed all but the 48 held atoms of the slab's 148 (W₆₄C₂₄H₂₄N₃₆), in a periodic cell of 12.10 by 12.10 Å at 90° (1.46 nm²) that is 27.5 Å high. Those atoms and that height are the full layer's.", "dft": "Plane-wave PAW DFT, with a cutoff of 510 eV (around which the plane waves fade out), a 2×2 mesh of k-points shifted from Γ by 0.5 and 0.5 of a step, Gaussian smearing of 0.2 eV and a dipole correction. Each gas is one molecule in a box, at the same cutoff. Structures were converged on r²SCAN+rVV10's own forces, to 0.05 eV/Å, or at worst 0.1, unless a doubt says otherwise, by our optimiser, in which a learned potential only chooses the next point. Each energy is then a single point with a search for lower electronic states, magnetic ones included. The values in optB88-vdW and rev-vdW-DF2 are such single points on r²SCAN+rVV10's structures, and not those methods' own minima or saddles.", "search": "The structures were proposed by the potential PET-MAD (PET-MAD-S 1.6, learned from r²SCAN without spin), with D3(BJ) added. For binding, the whole precursor was dropped on the layer from up to 32 starts, and the lowest were briefly annealed with the layer. A reaction's own start counts as bound too, unless the potential's way in to it has a hump that would hinder it. A lower start behind such a hump is noted, or listed as a reaction if it binds by over 1.8 eV. Each search's energies count from the lowest, in DFT, of a few forms of the layer alone, among them any lower one that it had itself made. These reactions were searched, unless a note says otherwise: the sort that is fastest on the clean face and up to two others, at the roomiest places that the layer leaves, and the likeliest of a few sorts of attack on the inhibitor. For each, the precursor was lowered into the layer from up to 32 starts, held with its bonds half made, and annealed. The lowest structures were climbed to saddles, or scanned along those bonds. Where the top was low, the precursor was also drawn back out by stages, to look for a higher point on its way in. DFT then converged the best path's top and its products, but didn't follow the path between them. A saddle has a negative curvature in DFT along the reacting bonds, and may have soft unstable motions besides. Where none was reached, the top is a structure that springs held, without the springs' energy, which can lie above or below the true saddle. Where the way in has a top too, the values are for the one whose free energy at 500 K is estimated to be higher, and each rate takes whichever is higher by its own method and temperature. A second learned potential also annealed some of the best structures, and its structure is used where DFT found that clearly lower. A lower pose or path, or another reaction altogether, may exist.", "warnings": "The optimiser's points go through the program's interface for dynamics, which can warn of a trajectory's energy whenever the search jumps to an unrelated structure. A real change of electronic state at a given structure shows against its single point, and is then listed as a doubt.", "states": "All of these are r²SCAN+rVV10's, unless a key names another method. An atom's number is its place in the cell, and a bonded neighbour is any atom within about 1.3 times the sum of the covalent radii, which at a saddle can be a mere contact. Energies count from the surface before the step, with any arriving gas far away. Atoms' moments are Hirshfeld's. The dipole is the whole cell's, and is positive where its positive end is on top. The room above a site is the mean distance to the inhibitors' nearest heavy atom from points 1.5, 3 and 4.5 Å above it, each counted up to 6 Å. Positions are those of the precursor and the atoms that hold it, with the vacuum along +z.", "rates": "Rates are by transition-state theory, from each named method's energies on r²SCAN+rVV10's structures, with a value for each temperature. The spread is the range of the methods' logarithms. rev-vdW-DF2 and optB88-vdW are close kin, so their agreement shows little. Gases are ideal, with their translation, rigid rotation, symmetry number and spin. Vibrations from the clean face are r²SCAN+rVV10's harmonic ones for the same sort of state without the inhibitor, so they leave out any entropy that crowding takes. Estimated vibrations come from a rule of ours, which turns a gas's rigid motions into soft vibrations and is fitted to calculated ones, so their prefactors are only typical ones. On 919 calculated states, most of them outside that fit, it misses the free energy's thermal part by 12% on average (about 13-fold in a rate at 280 °C), and by far more with bulky ligands, so it's shifted to match a like calculated state where there is one. Every site is taken to cover 0.2 nm², to match the calculated one, to ignore its neighbours and to trap each molecule that strikes it while it's empty. Desorption follows from that by detailed balance. “At once” marks a constant over kT/h, about 10¹³ s⁻¹, where this theory fails and no spread is given. A reaction's rate is how fast an unreacted site is converted for good, if that were its only reaction. A product can fall back until its by-product leaves, or until a further step uses it up, which is assumed to take a second. Only the time that a site spends unreacted is counted, so a rate can exceed that step's. The rate includes the wait for a molecule, so it can't exceed the collisions, and methods that all reach that limit may still differ on the barrier. Tunnelling, other conformers and a weakly bound molecule's free gliding are left out, so the spread isn't the whole error. These are single steps on an ideal face, and not rates of growth."}, "known_errors": ["This method's transition states missed our check against measurements: r²SCAN+rVV10 put 18 of 19, mostly of small molecules on silicon and metals, lower against the gas than experiments do, and was off by 0.38 eV on average (76% of their mean size, or 3.7 decades in a rate at 250 °C), and rev-vdW-DF2 by 0.30 eV (59%). A second check judged r²SCAN+rVV10's mean errors by pass marks that we fixed beforehand. Its measurements are mostly of small molecules, and its desorptions mostly of weakly bound ones, near 200 K. The 55 free-energy barriers to desorption from metals were 22% off, mostly too high, which passes, but is no better than guessing one value for all (rev-vdW-DF2 was 30% off, mostly too low, and misses). Without Au and Ag r²SCAN+rVV10's error is 32%, which would miss. The 31 on bare oxides and graphite were 18% off, which passes (rev-vdW-DF2 was 29% off, and misses). The 20 prefactors of desorption were 1.5 decades off, mostly too high, which only just passes, but is no better than guessing one value for all. The 16 free-energy barriers to a first reaction on metals were 26% off, mostly too low, which misses (rev-vdW-DF2 was 26% off, mostly too low, and misses). The 14 free-energy barriers to a layer's decomposition on metals were 51% off, mostly too high, which misses, and is no better than guessing one value for all (rev-vdW-DF2 was 50% off, and misses). The worst was four times too high, in a perfect layer that left its fragments no free site, and 3 more layers gave no value. The 10 chances that a precursor reacts at a collision were 4.2 decades off, too high in 8, which misses, and is no better than guessing one value for all (rev-vdW-DF2 was 4.0 decades off, too high in 8, and misses). About half of those references are our estimates from the dose that saturates a face, whereas the calculation is for its best site. The 12 chances that H₂ or CH₄ reacts at a collision with a metal were 1.6 decades off, too high in 12, which passes (rev-vdW-DF2 was 1.0 decades off, too high in 10, and passes). The 43 full layers' densities were 27% off, which misses. On metals the outcome was right for 42 of 43 molecules that react on heating, and 18 of 27 that leave whole, which misses. Another 5 of its slowest cases hadn't ended. No rate was checked for a precursor of Mo, Ru or Hf, on a native oxide, or for any precursor on a layer.", "The layer is one packing in a small periodic cell, on an ideal slab, and a missing molecule repeats in every cell. A real layer has a range of gaps, and boundaries and dirt, and can spread aside to make room. A co-reactant can also change it, as by hydrolysing a silane's remaining ligands. So these numbers don't say whether a real film grows. No barrier in a layer has been checked against a measurement.", "Forty cases on layers were searched again, from another seed and with twice the effort. In r²SCAN+rVV10, 76 bound states moved by 0.06 eV on average (5% of the binding), and three were lower by 0.2 to 0.9 eV. 126 reactions' tops moved by 0.15 eV (13% of their mean distance from the gas's level): 12 were lower by 0.2 to 1.3 eV, and 14 higher by 0.2 to 1.0. So the fastest rate at 250 °C moved over a hundredfold on 17 of 75 faces. Both searches share their potentials and their rules for sites, and can miss the same path.", "Outside the rates, energies are electronic ones, extrapolated to no smearing, with no zero-point, thermal or entropy terms and no spin–orbit coupling. They hold for this slab and coverage, and the slab's size wasn't varied for this case.", "These are calculated steps on ideal slabs, and no forecast of whether or where a film grows, even where the methods agree. A rule that we built on such steps called 22 of 50 published cases of selective deposition rightly (44%), where always saying “no selectivity” gets 25.", "The W₂N(001) slab isn't in its lowest form. The values here count from the slab as it was prepared, unless they say otherwise."], "doubts": ["This ordered crystal is a model of the cubic phase, whose N atoms are disordered."], "on_the_full_layer": {"the_layer_alone": {"room_above_the_roomiest_site_Å": 2.7, "moments_muB": {"cell": -0.04}, "work_function_eV": 3.47, "cell's_moment_by_method_muB": {"r²SCAN+rVV10": 0.0, "rev-vdW-DF2": 0.0, "optB88-vdW": 0.0}, "dipole_e_Å": 0.73}, "binding": {"doubts": ["Some of these results are doubtful; see the notes after them."], "value": {"quantity": "adsorption energy of the whole precursor, which is negative where it binds", "eV": {"r²SCAN+rVV10": -1.87, "optB88-vdW": -1.7, "rev-vdW-DF2": -1.44}, "agreement": "The slab's 3 methods with dispersion agree on the sign, and span 0.43 eV, or 23% of r²SCAN+rVV10's value."}, "held_by": "the charge that it has traded with the surface, with no bond or hydrogen bond, going by distances", "shortest_distances_Å": {"its Cl to an inhibitor's H": 2.52}, "height_of_its_Mo_above_the_undisturbed_layer's_highest_heavy_atom_Å": 2.0, "bader_charge_of_the_bound_molecule_e": -0.82, "notes": ["In optB88-vdW the atoms' moments differ much from r²SCAN+rVV10's in the bound precursor and the layer alone.", "In rev-vdW-DF2 the atoms' moments differ much from r²SCAN+rVV10's in the bound precursor and the layer alone."], "notes_on_the_results": {"doubts": ["The bound precursor is partly or wholly an ion, with no bond to the face or the layer. Such ions repel, so this binding holds only for about one to a cell, and doesn't show that they would fill the sites. No hybrid checked that transfer of charge, which semilocal functionals tend to overstate."]}}, "reactions": [{"sort": "scission of its Mo–Cl bond", "equation": "MoCl₅ → MoCl₄* + Cl*"}, {"sort": "an attack at the inhibitor's own N–H", "equation": "[C₆H₅N]H* + MoCl₅ → [C₆H₅N]MoCl₄* + HCl", "outcome": "DFT converged a saddle, which in the learned potential leads from the whole precursor to the products. On the way in between the inhibitors, the potential found no hump that lay above both its own top of the reaction and a level 1.1 eV under the gas.", "values": [{"quantity": "energy of the saddle, from the layer and the gas apart", "eV": {"r²SCAN+rVV10": -1.07, "optB88-vdW": -1.18, "rev-vdW-DF2": -0.93}, "agreement": "The slab's 3 methods with dispersion agree on the sign, and span 0.25 eV, or 23% of r²SCAN+rVV10's value."}, {"quantity": "barrier, from the bound precursor to the saddle", "eV": {"r²SCAN+rVV10": 0.8, "optB88-vdW": 0.52, "rev-vdW-DF2": 0.52}, "agreement": "The slab's 3 methods with dispersion span 0.28 eV, or 35% of r²SCAN+rVV10's value."}, {"quantity": "reaction energy with all the products on the surface, from the layer and the gas apart", "eV": {"r²SCAN+rVV10": -1.73, "optB88-vdW": -1.78, "rev-vdW-DF2": -1.54}, "agreement": "The slab's 3 methods with dispersion agree on the sign, and span 0.24 eV, or 14% of r²SCAN+rVV10's value."}, {"quantity": "reaction energy with its last product in the gas, from the layer and the gas apart", "eV": {"r²SCAN+rVV10": -0.98, "optB88-vdW": -1.11, "rev-vdW-DF2": -0.94}, "agreement": "The slab's 3 methods with dispersion agree on the sign, and span 0.17 eV, or 17% of r²SCAN+rVV10's value."}], "notes": ["In optB88-vdW the atoms' moments differ much from r²SCAN+rVV10's in the reaction's top, the products on the surface, the surface without what leaves and the layer alone.", "In rev-vdW-DF2 the atoms' moments differ much from r²SCAN+rVV10's in the reaction's top, the products on the surface, the surface without what leaves and the layer alone."], "states": [{"state": "the reaction's top", "energy_eV": -1.07, "lengths_Å": {"H104–Cl150": 1.46, "Mo149–N97": 1.86, "N97–H104": 1.43, "Mo149–Cl150": 3.87}, "height_of_its_Mo_above_the_undisturbed_layer's_highest_heavy_atom_Å": 1.3, "other_changes_among_the_surface's_own_bonds": "W95–N97 parted", "bonded_neighbours_Å": {"N97": "C98 1.37, Mo149 1.86", "H104": "Cl150 1.46", "Mo149": "N97 1.86, Cl153 2.24, Cl154 2.31, Cl151 2.35, Cl152 2.41", "Cl150": "H104 1.46"}, "bader_charges_e": {"N97": -1.17, "H104": 0.43, "Mo149": 2.03, "Cl150": -0.53}, "moments_muB": {"cell": 1.06, "N97": -0.06, "H104": 0.0, "Mo149": 0.91, "Cl150": -0.01}, "work_function_eV": 5.41, "dipole_e_Å": -0.83}, {"state": "the products on the surface", "energy_eV": -1.73, "lengths_Å": {"H104–Cl150": 1.35, "Mo149–N97": 1.73, "N97–H104": 3.34, "Mo149–Cl150": 4.39}, "height_of_its_Mo_above_the_undisturbed_layer's_highest_heavy_atom_Å": 1.2, "other_changes_among_the_surface's_own_bonds": "W95–N97 parted", "bonded_neighbours_Å": {"N97": "C98 1.39, Mo149 1.73", "H104": "Cl150 1.35", "Mo149": "N97 1.73, Cl153 2.33, Cl154 2.33, Cl152 2.41, Cl151 2.42", "Cl150": "H104 1.35"}, "bader_charges_e": {"N97": -1.08, "H104": 0.39, "Mo149": 2.03, "Cl150": -0.46}, "moments_muB": {"cell": 0.96, "N97": -0.08, "H104": 0.0, "Mo149": 0.88, "Cl150": 0.0}, "work_function_eV": 5.54, "dipole_e_Å": -0.94}, {"state": "the surface without what leaves", "energy_eV": -0.98, "lengths_Å": {"Mo149–N97": 1.72}, "height_of_its_Mo_above_the_undisturbed_layer's_highest_heavy_atom_Å": 1.3, "other_changes_among_the_surface's_own_bonds": "W95–N97 parted", "bonded_neighbours_Å": {"N97": "C98 1.39, Mo149 1.72", "Mo149": "N97 1.72, Cl151 2.34, Cl152 2.36, Cl154 2.36, Cl153 2.37"}, "bader_charges_e": {"N97": -1.07, "Mo149": 2.08}, "moments_muB": {"cell": 0.75, "N97": -0.06, "Mo149": 0.7}, "work_function_eV": 5.52, "dipole_e_Å": -0.93}], "positions_Å": {"the reaction's top": "N97 9.47 5.18 15.58; C98 9.31 4.29 14.56; H104 8.24 5.61 16.17; Mo149 10.55 4.59 16.98; Cl150 6.94 5.97 16.73; Cl151 8.99 2.93 17.55; Cl152 12.37 6.11 16.52; Cl153 10.13 5.77 18.85; Cl154 12.16 2.96 17.19"}}], "note_on_the_rates": "They have each molecule wait as the bound ion, whose coverage isn't known. For the gas meeting an empty site, which is an upper limit, the fastest has a log10 rate of 4.1 per site per second at 250 °C in r²SCAN+rVV10.", "rates": {"celsius": [250, 400, 550], "gas_pressure_Pa": 10, "log10_collisions_with_a_site_per_second": [4.1, 4.1, 4.0], "the_whole_molecule": {"vibrations": "estimated", "entropy_of_adsorption_J_per_mol_K_at_400_C_and_1_bar": -172, "desorption": {"log10_prefactor_per_second_at_400_C": 16.8, "arrhenius_activation_energy_eV_at_400_C": {"r²SCAN+rVV10": 1.72, "rev-vdW-DF2": 1.3, "optB88-vdW": 1.56}, "log10_rate_constant_per_second": {"r²SCAN+rVV10": [0.2, 4.0, 6.3], "rev-vdW-DF2": [4.3, 7.1, 8.9], "optB88-vdW": [1.8, 5.2, 7.3], "spread": [4.1, 3.1, 2.6]}}, "log10_share_of_sites_taken_if_it_did_not_react": {"r²SCAN+rVV10": [0.0, -0.2, -2.2], "rev-vdW-DF2": [-0.4, -3.0, -4.8], "optB88-vdW": [0.0, -1.1, -3.2], "spread": [0.4, 2.8, 2.6]}}, "reactions": [{"equation": "MoCl₅ → MoCl₄* + Cl*"}, {"equation": "[C₆H₅N]H* + MoCl₅ → [C₆H₅N]MoCl₄* + HCl, where the inhibitor's group is in square brackets", "vibrations": "estimated", "over_its_transition_state_from_the_bound_molecule": {"log10_prefactor_per_second_at_400_C": 10.5, "arrhenius_activation_energy_eV_at_400_C": {"r²SCAN+rVV10": 0.74, "rev-vdW-DF2": 0.46, "optB88-vdW": 0.47}, "log10_rate_constant_per_second": {"r²SCAN+rVV10": [3.3, 4.9, 5.9], "rev-vdW-DF2": [6.0, 7.0, 7.7], "optB88-vdW": [6.0, 7.0, 7.6], "spread": [2.7, 2.1, 1.8]}}, "log10_reverse_rate_constant_per_second": {"r²SCAN+rVV10": [6.4, 7.9, 8.9], "rev-vdW-DF2": [6.9, 8.3, 9.2], "optB88-vdW": [7.0, 8.4, 9.3], "spread": [0.6, 0.5, 0.4]}, "desorption_of_its_by_product": {"log10_prefactor_per_second_at_400_C": 17.0, "arrhenius_activation_energy_eV_at_400_C": {"r²SCAN+rVV10": 0.65, "optB88-vdW": 0.57}, "log10_rate_constant_per_second": {"r²SCAN+rVV10": [10.7, 12.1, 13.0], "rev-vdW-DF2": [12.1, "at once", "at once"], "optB88-vdW": [11.5, 12.7, "at once"], "spread": [1.4, null, null]}}, "log10_chance_that_a_colliding_molecule_reacts_before_it_leaves": {"r²SCAN+rVV10": [0.0, 0.0, -0.5], "rev-vdW-DF2": [0.0, -0.4, -1.2], "optB88-vdW": [0.0, 0.0, -0.2], "spread": [0.0, 0.4, 1.0]}, "log10_rate_per_site_per_second_if_it_were_the_only_reaction": {"r²SCAN+rVV10": [3.2, 4.0, 3.5], "rev-vdW-DF2": [4.1, 3.7, 2.8], "optB88-vdW": [4.1, 4.1, 3.9], "spread": [0.9, 0.4, 1.1]}}]}}, "on_the_layer_with_one_molecule_missing": {"doubts": ["Some of these results are doubtful; see the notes after them."], "the_layer_alone": {"room_above_the_roomiest_site_Å": 4.2, "moments_muB": {"cell": -0.05}, "work_function_eV": 3.78, "cell's_moment_by_method_muB": {"r²SCAN+rVV10": 0.0, "rev-vdW-DF2": 0.0, "optB88-vdW": 0.0}, "dipole_e_Å": 0.49}, "binding": {"doubts": ["Some of these results are doubtful; see the notes after them."], "value": {"quantity": "adsorption energy of the whole precursor, which is negative where it binds", "eV": {"r²SCAN+rVV10": -6.0, "optB88-vdW": -5.34, "rev-vdW-DF2": -5.33}, "agreement": "The slab's 3 methods with dispersion agree on the sign, and span 0.67 eV, or 11% of r²SCAN+rVV10's value."}, "held_by": "bonding of its Cl to the face's W and hydrogen bonding of its Cl to an inhibitor's H", "shortest_distances_Å": {"its Cl to the face's W": 2.41}, "height_of_its_Mo_above_the_undisturbed_layer's_highest_heavy_atom_Å": -0.9, "bader_charge_of_the_bound_molecule_e": -1.71, "changes_among_the_surface's_own_bonds": "W73–N110, W74–C100, W76–N123, W89–C124 and W90–C102 formed, and W89–C128, W90–C100 and W95–C103 parted", "notes": ["optB88-vdW's values are less sure, since the program warned of the bound precursor (density in vacuum).", "In optB88-vdW the atoms' moments differ much from r²SCAN+rVV10's in the bound precursor and the layer alone.", "rev-vdW-DF2's values are less sure, since the program warned of the bound precursor (density in vacuum).", "In rev-vdW-DF2 the atoms' moments differ much from r²SCAN+rVV10's in the bound precursor and the layer alone."], "notes_on_the_results": {"doubts": ["The search moved inhibitors by up to 1.7 Å across the face, and the energies include that. No barrier to those moves was calculated, so the layer may block more than this shows.", "The program warned of the electronic state or energy of the bound precursor (density in vacuum)."]}}, "reactions": [{"sort": "scission of its Mo–Cl bond", "equation": "MoCl₅ → MoCl₄* + Cl*"}, {"sort": "the reaction of a pose as DFT relaxed it", "equation": "MoCl₅ → its products* (Mo–Cl parted)", "outcome": "A pose that the learned potential had reached from the gas, with springs keeping the precursor whole, reacted as DFT relaxed it. No barrier before that pose was searched for.", "doubts": ["Some of these results are doubtful; see the notes after them."], "values": [{"quantity": "reaction energy with all the products on the surface, from the layer and the gas apart", "eV": {"r²SCAN+rVV10": -4.68, "optB88-vdW": -4.05, "rev-vdW-DF2": -3.84}, "agreement": "The slab's 3 methods with dispersion agree on the sign, and span 0.84 eV, or 18% of r²SCAN+rVV10's value."}], "notes": ["optB88-vdW's values are less sure, since the program warned of the products on the surface (density in vacuum).", "In optB88-vdW the atoms' moments differ much from r²SCAN+rVV10's in the products on the surface and the layer alone.", "rev-vdW-DF2's values are less sure, since the program warned of the products on the surface (density in vacuum).", "In rev-vdW-DF2 the atoms' moments differ much from r²SCAN+rVV10's in the products on the surface and the layer alone."], "states": [{"state": "the products on the surface", "energy_eV": -4.68, "height_of_its_Mo_above_the_undisturbed_layer's_highest_heavy_atom_Å": 0.5, "bonded_neighbours_Å": {"Mo136": "Cl138 2.31, Cl140 2.32, Cl137 2.37, Cl141 2.54, N97 2.35"}, "bader_charges_e": {"Mo136": 1.65}, "moments_muB": {"cell": 2.74, "Mo136": 2.29}, "work_function_eV": 5.41, "dipole_e_Å": -0.83}], "notes_on_the_results": {"doubts": ["The program warned of the electronic state or energy of the products on the surface (density in vacuum)."]}}], "not_searched": ["No further reaction was searched, since in the learned potential the precursor reacts freely with the face itself."], "note_on_the_rates": "The bound precursor hardly leaves at these temperatures, so its metal is taken up however slowly it then reacts.", "rates": {"celsius": [250, 400, 550], "gas_pressure_Pa": 10, "log10_collisions_with_a_site_per_second": [4.1, 4.1, 4.0], "the_whole_molecule": {"vibrations": "estimated", "entropy_of_adsorption_J_per_mol_K_at_400_C_and_1_bar": -224, "desorption": {"log10_prefactor_per_second_at_400_C": 19.6, "arrhenius_activation_energy_eV_at_400_C": {"r²SCAN+rVV10": 5.92, "rev-vdW-DF2": 5.25, "optB88-vdW": 5.26}, "log10_rate_constant_per_second": {"r²SCAN+rVV10": [-37.4, -24.7, -16.6], "rev-vdW-DF2": [-31.0, -19.7, -12.6], "optB88-vdW": [-31.1, -19.8, -12.6], "spread": [6.4, 5.0, 4.0]}}, "log10_share_of_sites_taken_if_it_did_not_react": {"r²SCAN+rVV10": [0.0, 0.0, 0.0], "rev-vdW-DF2": [0.0, 0.0, 0.0], "optB88-vdW": [0.0, 0.0, 0.0], "spread": [0.0, 0.0, 0.0]}}, "reactions": [{"equation": "MoCl₅ → MoCl₄* + Cl*"}, {"equation": "MoCl₅ → its products* (Mo–Cl parted)", "note": "No barrier was found on the path to its product. By r²SCAN+rVV10 at 250 °C its product mostly falls back, so its rate rests on the assumed further step, and would be higher if that is quicker.", "vibrations": "estimated", "log10_rate_per_site_per_second_if_it_were_the_only_reaction": {"r²SCAN+rVV10": [-12.4, -9.5, -7.6], "rev-vdW-DF2": [-14.1, -10.8, -8.6], "optB88-vdW": [-12.1, -9.2, -7.4], "spread": [2.0, 1.6, 1.2]}}]}, "notes_on_the_results": {"doubts": ["The program warned of the electronic state or energy of the layer alone (unconfirmed state)."]}}, "run_times": ["annealing of the layer with the learned potential PET-MAD and D3(BJ), 2 runs (135 to 148 atoms): 210 to 245 s each on 16 vCPUs (Intel Xeon).", "search for the precursor's poses on the layer with the learned potential PET-MAD and D3(BJ), 2 runs (141 to 154 atoms): 387 to 410 s each on 16 vCPUs (Intel Xeon).", "search for the precursor's reaction in the layer with the learned potential PET-MAD and D3(BJ), 3 runs (141 to 154 atoms): 1,975 to 2,511 s each on 16 vCPUs (AMD EPYC, Intel Xeon).", "r²SCAN+rVV10 relaxation of a molecule in the DFT code, with the learned potential PET-MAD choosing the steps, 2 runs (2 to 6 atoms): 12 to 102 s each on 8 vCPUs (AMD EPYC).", "r²SCAN+rVV10 single point of a molecule in the DFT code, with a search for lower electronic states, 2 runs (2 to 6 atoms): 12 to 49 s each on 8 vCPUs (AMD EPYC).", "r²SCAN+rVV10 relaxation, with the learned potential PET-MAD choosing the steps, 4 runs (152 to 154 atoms): 828 to 1,566 s each on 32 vCPUs (AMD EPYC).", "anneals by molecular dynamics, and relaxations with a learned potential, and not DFT, 4 runs (141 to 154 atoms): 73 to 161 s each on one shared H100.", "r²SCAN+rVV10 single point, with a search for lower electronic states, 6 runs (148 to 154 atoms): 704 to 1,406 s each on 32 vCPUs (AMD EPYC, Intel Xeon).", "r²SCAN+rVV10 relaxation, with the learned potential PET-MAD choosing the steps, 5 runs (135 to 148 atoms): 1,128 to 2,070 s each on 16 vCPUs (AMD EPYC, Intel Xeon).", "r²SCAN+rVV10 held relaxation, with the learned potential PET-MAD choosing the steps (154 atoms): 811 s on 32 vCPUs (AMD EPYC).", "r²SCAN+rVV10 search for a saddle in the DFT code, with the learned potential PET-MAD choosing the steps (154 atoms): 1,002 s on 32 vCPUs (AMD EPYC).", "rev-vdW-DF2 single point, with a search for lower electronic states, 6 runs (148 to 154 atoms): 223 to 738 s each on 32 vCPUs (AMD EPYC, Intel Xeon).", "optB88-vdW single point, with a search for lower electronic states, 6 runs (148 to 154 atoms): 156 to 333 s each on 32 vCPUs (AMD EPYC, Intel Xeon).", "rev-vdW-DF2 single point of a molecule in the DFT code, with a search for lower electronic states, 2 runs (2 to 6 atoms): 10 to 35 s each on 8 vCPUs (AMD EPYC).", "optB88-vdW single point of a molecule in the DFT code, with a search for lower electronic states, 2 runs (2 to 6 atoms): 10 to 52 s each on 8 vCPUs (AMD EPYC).", "r²SCAN+rVV10 single point, with a search for lower electronic states, 5 runs (135 to 141 atoms): 778 to 2,637 s each on 16 vCPUs (AMD EPYC).", "r²SCAN+rVV10 search for a saddle in the DFT code, with the learned potential PET-MAD choosing the steps, 2 runs (141 atoms): 3,153 to 4,436 s each on 16 vCPUs (AMD EPYC).", "rev-vdW-DF2 single point, with a search for lower electronic states, 5 runs (135 to 141 atoms): 250 to 1,089 s each on 16 vCPUs (AMD EPYC, Intel Xeon).", "optB88-vdW single point, with a search for lower electronic states, 5 runs (135 to 141 atoms): 295 to 466 s each on 16 vCPUs (AMD EPYC)."]}